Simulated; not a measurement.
{"formula": "RhV2S6", "space_group": "C2/m", "property": "magnetic ground state among collinear orders", "method": {"name": "r²SCAN+rVV10", "program": "dft", "known_error": "On metals of V to Ni other than oxides and halides in our tests, it told rightly whether a magnet has a net moment or is an antiferromagnet in 82 of 96, made strong magnets' net moments 14% too large on average, and gave moments to 13 of 22 that have no magnetic order. Its competing phases and elements may have used any of our builds. Put on one zero, their energies agreed within 0.13 meV per atom in nine of ten, but about one magnetic run in fifty ended in another state."}, "structure": {"cell": {"a": 11.824, "b": 3.02, "c": 9.664, "beta": 115.86}, "sites": [["Rh", "2a", 0, 0, 0], ["V", "4i", 0.3221, 0, 0.7082], ["S", "4i", 0.0106, 0, 0.2437], ["S", "4i", 0.2154, 0, 0.1305], ["S", "4i", 0.3315, 0, 0.4561]], "relaxed_in": "r²SCAN+rVV10", "starting_structure": "a calculated one from the Alexandria database"}, "values": {"magnetic_order": "none", "kind_of_order_is_decided_in_this_method": true, "net_moment_μB_per_formula_unit": 0.0}, "ground_state": {"method": "r²SCAN+rVV10", "program": "dft", "energy_above_hull_meV_per_atom": 147}, "notes_on_the_results": {"notes": ["No lower state came from starting with parallel or opposed spins."]}}